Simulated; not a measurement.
{"formula": "BiCl", "space_group": "C2/m", "property": "effective masses", "method": {"name": "r²SCAN+rVV10 without spin–orbit coupling or phonons, as the bare bands' conductivity masses, averaged over each edge's carriers at 300 K", "program": "The DFT code and BoltzTraP2 26.3.1", "known_error": "In our tests on two lead chalcogenides, of whose gaps spin–orbit coupling takes much, masses without it were about four times the measured ones or more."}, "notes": ["A carrier's mass is the harmonic mean over directions.", "The distance to the next band is the least at one k-point, among the states within 0.1 eV of the edge.", "Coordinates of k are in the reciprocal axes of the conventional cell.", "The remaining notes are on the crystal's structure and ground state.", "The ground state's two gaps alone don't show whether spin–orbit coupling has inverted the bands.", "Without spin–orbit coupling, the gap in r²SCAN+rVV10 of a compound of Pb, Bi or Po can be far wider than the real one, as it is in PbTe and Bi₂Te₃.", "With spin–orbit coupling a gap in r²SCAN+rVV10 is usually too narrow, unless the bands are inverted, so it needn't be nearer the real one than the gap without."], "caution": "Some of these results are doubtful; see the notes after them.", "structure": {"cell": {"a": 12.751, "b": 4.16, "c": 9.965, "beta": 109.32}, "sites": [["Bi", "4i", 0.1636, 0, 0.4921], ["Bi", "4i", 0.2213, 0, 0.8143], ["Cl", "4i", 0.127, 0, 0.134], ["Cl", "4i", 0.432, 0, 0.233]], "relaxed_in": "r²SCAN+rVV10", "starting_structure": "a guess, made by putting other elements into another crystal's structure, and relaxing or resizing it with learned potentials"}, "values": {"electron_mass_mₑ": 0.25, "electron_masses_by_direction_mₑ": {"along b": 0.14, "at 7° from a": 0.22, "at 7° from the normal to the ab plane": 3.0}, "electron_density_of_states_mass_mₑ": 0.51, "effective_density_of_conduction_states_at_300_K_per_cm3": 9.1e+18, "conduction_bottom_at": "zone-boundary point k = (1, 0, 0)", "distance_to_the_next_conduction_band_eV": 0.25, "hole_mass_mₑ": 0.44, "hole_masses_by_direction_mₑ": {"at 13° from a": 0.21, "along b": 0.91, "at 13° from the normal to the ab plane": 1.0}, "hole_density_of_states_mass_mₑ": 0.53, "effective_density_of_valence_states_at_300_K_per_cm3": 9.8e+18, "valence_top_at": "zone-boundary point k = (1, 0, −0.5)", "distance_to_the_next_valence_band_eV": 0.17}, "ground_state": {"method": "r²SCAN+rVV10", "program": "dft", "energy_above_hull_meV_per_atom": 40, "magnetic_order": "none"}, "notes_on_the_results": {"notes": ["Spin–orbit coupling, which is left out, takes much of HSE06's gap, so the real masses may be far from these, and even several times lighter.", "Spin–orbit coupling may invert these bands, which would make these masses false.", "The remaining notes are on the crystal's structure and ground state.", "The crystal's relaxation moved far from the starting structure.", "Another structure of this formula, one built by analogy with a form of BiBr, in space group C2/m too but with its atoms arranged differently, lies 8 meV per atom below the crystal."]}, "run_times": {"this_property": ["r²SCAN+rVV10 single point with band energies, 6 runs (8 atoms, 120 k-points): from 4 s (bands at 64 k-points) to 23 s (bands at 320 k-points) on 16 vCPUs, summing to 67 s.", "BoltzTraP2, band interpolation and Boltzmann transport (8 atoms, 4 bands, 592 irreducible k-points): 36 s on 4 vCPUs (AMD EPYC).", "Together these used 20 vCPU-minutes."]}}